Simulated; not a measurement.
{"formula": "Tl3BS4", "space_group": "C2", "property": "band gap", "method": {"name": "HSE06, without phonons or spin–orbit coupling, but for the values that name the coupling", "program": "dft", "known_error": "In our tests on 56 compounds of Tl, Pb or Bi, HSE06 without spin–orbit coupling missed the measured gap by 0.5 eV on average, and was usually too wide."}, "notes": ["HSE06's band edges were sought on its k-mesh, at points where the ground state's bands lie at or near their edges, and where its own levels pointed to a narrower gap. So a place that symmetry doesn't fix is usually taken from those bands, and is only rough.", "The change that spin–orbit coupling makes to the gap is from HSE06 made self-consistent with it.", "In our tests on 16 gaps under 4 eV, HSE06 with the coupling was 0.2 eV narrower than measured on average, and it can be 1 eV narrower in an ionic crystal.", "Coordinates of k are in the reciprocal axes of the conventional cell."], "structure": {"cell": {"a": 11.073, "b": 8.473, "c": 4.476, "beta": 109.26}, "sites": [["Tl", "2a", 0, 0, 0], ["Tl", "4c", 0.1859, 0.2131, 0.6527], ["B", "2b", 0, 0.6821, 0.5], ["S", "4c", 0.0594, 0.5371, 0.2301], ["S", "4c", 0.1461, 0.8054, 0.7153]], "relaxed_in": "r²SCAN+rVV10", "starting_structure": "a calculated one from the Alexandria database"}, "values": {"band_gap_eV": 1.99, "gap_type": "indirect", "valence_top_at": "near k = (0.1, 0, 0.19)", "conduction_bottom_at": "zone-boundary point k = (0.5, 0.5, −0.5)", "least_direct_gap_eV": 2.28, "least_direct_gap_at": "near k = (0.08, 0.29, −0.11)", "band_gap_with_spin_orbit_eV": 1.78, "least_direct_gap_with_spin_orbit_eV": 1.97}, "ground_state": {"method": "r²SCAN+rVV10", "program": "dft", "energy_above_hull_meV_per_atom": 66, "band_gap_eV": 1.63, "band_gap_with_spin_orbit_eV": 1.41, "magnetic_order": "none"}, "notes_on_the_results": {"notes": ["The remaining notes are on the crystal's structure and ground state.", "The crystal's strongest bonds, judged by their lengths, formed chains before its relaxation, and now form a three-dimensional network."]}, "run_times": {"this_property": ["HSE06 single point with band energies, 2 runs (8 atoms): 9 s (24 k-points, bands at 5 k-points) and 16 s (45 k-points, bands at 9 k-points) on 16 vCPUs.", "HSE06+SOC single point with band energies (8 atoms, 24 k-points, bands at 5 k-points): 90 s on 16 vCPUs (Intel Xeon).", "Together these used 31 vCPU-minutes."]}}